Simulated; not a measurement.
{"formula": "ScNi4Au", "space_group": "F-43m", "property": "phonon-limited electrical resistivity", "method": {"name": "An attempt at harmonic phonons and their coupling to each spin's electrons by linear response in PBEsol, without spin–orbit coupling", "program": "dft", "known_error": "It leaves out magnons and disorder of the spins, and in our tests it gave 0.24 to 0.79 times the measured resistivities of seven magnets that are ordered at 300 K, and Fe's current a polarisation of 21%, against 77% measured in a film (arXiv:2412.20531)."}, "notes": ["It's in PBEsol since the DFT code's linear response in r²SCAN doesn't take magnets."], "caution": "The crystal's structure or ground state is in some doubt; see the notes after the results.", "structure": {"cell": {"a": 6.765}, "sites": [["Sc", "4a", 0, 0, 0], ["Ni", "16e", 0.6245, 0.6245, 0.6245], ["Au", "4c", 0.25, 0.25, 0.25]], "relaxed_in": "r²SCAN", "starting_structure": "a calculated one from the Materials Project"}, "values": {"resistivity_300K_microohm_cm": null}, "ground_state": {"method": "r²SCAN", "program": "dft", "energy_above_hull_meV_per_atom": 0, "magnetic_order": "ferromagnetic", "kind_of_order_is_decided_in_this_method": false}, "notes_on_the_results": {"notes": ["No value is given. PBEsol loses its moments, so the response would be of another state than the ground state's. Either state may be the real one.", "The remaining notes are on the crystal's structure and ground state.", "The magnetic order is undecided, since the lowest states are too close to rank with confidence. DFT often gives a metal weak moments that the real one lacks, so this one's may not be real."]}, "run_times": {"this_property": ["PBEsol single point, 3 runs (6 atoms): from 8 s (5×5×5 k-mesh, spin-polarised) to 20 s (11×11×11 k-mesh, spin-polarised) on 4 vCPUs (AMD EPYC), summing to 39 s.", "PBEsol relaxation (6 atoms, 8×8×8 k-mesh, spin-polarised, 6 steps): 20 s on 4 vCPUs (AMD EPYC).", "Together these used 3.9 vCPU-minutes."]}}